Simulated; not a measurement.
{"series": "The ions of Ni(CO)ₙ(N2), in the gas", "what_changes": "the number of CO ligands, n", "about": "These values are gathered from the members' own records, and the series may have further members that aren't given here. A pair of members is compared in the methods that have both. The methods disagree on it if two put it in opposite orders, each by more than any stated margin, and it's otherwise too close to tell if one is within that margin. Signs are counted likewise. A percentage is null where the mean size is within the margin. Agreement between methods doesn't show that they're right.", "quantities": [{"quantity": "the vertical ionisation energy, in eV", "methods_and_checks": ["Single points in PySCF, in a triple-zeta basis with diffuse functions (quadruple zeta for CCSD(T)), on ωB97X-D3(BJ) structures, with a shared spin–orbit shift and, unless the value is vertical, zero-point energy. A member may never have been made. The check that follows covers only the members that are marked as within it. On 24 measured vertical ionisation energies of transition metals' compounds (d⁰ and d¹⁰ halides and oxides, metallocenes and two carbonyls), ωB97M-V is off by a mean of 0.22 eV (2.3%), which passes the limit of 5% that was set beforehand, as do its trends."], "members": [{"member": "Ni(N2)", "note": "ωB97M-V is 0.55 eV from CCSD(T) for this value, so the main value is unsure. CCSD(T) is unsure, since its triples move it by 1.00 eV for this value.", "ωB97M-V": 6.91, "PBE0-D3(BJ)": 7.05, "r²SCAN-D4": 7.67, "B2GP-PLYP-D3(BJ)": 8.15, "CCSD(T)": 7.45}, {"member": "Ni(CO)(N2)", "note": "ωB97M-V is 0.53 eV from CCSD(T) for this value, so the main value is unsure. CCSD(T) is unsure, since its triples move it by 0.95 eV for this value. Its own record has more doubts.", "ωB97M-V": 7.3, "PBE0-D3(BJ)": 7.48, "r²SCAN-D4": 8.07, "B2GP-PLYP-D3(BJ)": 8.86, "CCSD(T)": 7.83}, {"member": "Ni(CO)2(N2)", "note": "ωB97M-V is 0.54 eV from CCSD(T) for this value, so the main value is unsure. CCSD(T) is unsure, since its triples move it by 1.01 eV for this value. Its own record has more doubts.", "ωB97M-V": 7.83, "PBE0-D3(BJ)": 8.05, "r²SCAN-D4": 8.65, "CCSD(T)": 8.38}, {"member": "Ni(CO)3(N2)", "note": "The double hybrid lies 1.46 eV outside the other functionals' range for this value. Either side may be wrong, as where one determinant describes a species badly. In B2GP-PLYP-D3(BJ), Ni(CO)3(N2)⁺ at the neutral's structure slid away from the electronic state that it started in.", "ωB97M-V": 8.02, "PBE0-D3(BJ)": 8.2, "r²SCAN-D4": 8.78, "B2GP-PLYP-D3(BJ)": 10.24}]}, {"quantity": "the adiabatic ionisation energy, in eV", "methods_and_checks": ["Single points in PySCF, in a triple-zeta basis with diffuse functions (quadruple zeta for CCSD(T)), on ωB97X-D3(BJ) structures, with a shared spin–orbit shift and, unless the value is vertical, zero-point energy. A member may never have been made. Each ion has the lowest form that any start reached. Other isomers weren't searched for, and may lie lower. The check that follows covers only the members that are marked as within it. On 23 measured adiabatic ionisation energies of transition metals' compounds (small oxides, carbonyls, Cp compounds and three monofluorides), ωB97M-V is off by a mean of 0.22 eV (2.9%), which passes the limit of 5% that was set beforehand, as do its trends."], "members": [{"member": "Ni(N2)", "note": "ωB97M-V is 0.69 eV from CCSD(T) for this value, so the main value is unsure. CCSD(T) is unsure, since its triples move it by 1.14 eV for this value.", "ωB97M-V": 6.62, "PBE0-D3(BJ)": 6.88, "r²SCAN-D4": 7.69, "B2GP-PLYP-D3(BJ)": 7.95, "CCSD(T)": 7.31}, {"member": "Ni(CO)(N2)", "note": "ωB97M-V is 0.67 eV from CCSD(T) for this value, so the main value is unsure. CCSD(T) is unsure, since its triples move it by 1.10 eV for this value. Its own record has more doubts.", "ωB97M-V": 7.02, "PBE0-D3(BJ)": 7.32, "r²SCAN-D4": 8.08, "B2GP-PLYP-D3(BJ)": 8.73, "CCSD(T)": 7.7}, {"member": "Ni(CO)2(N2)", "note": "ωB97M-V is 0.69 eV from CCSD(T) for this value, so the main value is unsure. CCSD(T) is unsure, since its triples move it by 1.25 eV for this value. Its own record has more doubts.", "ωB97M-V": 7.22, "PBE0-D3(BJ)": 7.55, "r²SCAN-D4": 8.43, "B2GP-PLYP-D3(BJ)": 9.26, "CCSD(T)": 7.91}, {"member": "Ni(CO)3(N2)", "note": "ωB97M-V lies 0.34 eV outside the other functionals' range for this value, so the main value is unsure. In smaller compounds of transition metals where it did so, CCSD(T) usually lay towards the others. The double hybrid lies 1.23 eV outside the other functionals' range for this value. Either side may be wrong, as where one determinant describes a species badly.", "ωB97M-V": 7.39, "PBE0-D3(BJ)": 7.73, "r²SCAN-D4": 8.6, "B2GP-PLYP-D3(BJ)": 9.84}], "agreement": {"margin": 0.05, "all methods": {"on_each_member's_sign": {"agree": 4, "disagree": 0}, "on_each_pair's_order": {"agree": 6, "disagree": 0}}, "PBE0-D3(BJ) against ωB97M-V": {"on_each_member's_sign": {"agree": 4, "disagree": 0}, "on_each_pair's_order": {"agree": 6, "disagree": 0}, "mean_difference": 0.308, "mean_absolute_difference_as_percent_of_the_mean_size": 4.4, "mean_absolute_difference_in_changes_between_members_as_percent_of_their_mean_size": 10.8}, "r²SCAN-D4 against ωB97M-V": {"on_each_member's_sign": {"agree": 4, "disagree": 0}, "on_each_pair's_order": {"agree": 6, "disagree": 0}, "mean_difference": 1.14, "mean_absolute_difference_as_percent_of_the_mean_size": 16.1, "mean_absolute_difference_in_changes_between_members_as_percent_of_their_mean_size": 23.5}, "B2GP-PLYP-D3(BJ) against ωB97M-V": {"on_each_member's_sign": {"agree": 4, "disagree": 0}, "on_each_pair's_order": {"agree": 6, "disagree": 0}, "mean_difference": 1.88, "mean_absolute_difference_as_percent_of_the_mean_size": 26.7, "mean_absolute_difference_in_changes_between_members_as_percent_of_their_mean_size": 147.0}, "CCSD(T) against ωB97M-V": {"on_each_member's_sign": {"agree": 3, "disagree": 0}, "on_each_pair's_order": {"agree": 3, "disagree": 0}, "mean_difference": 0.687, "mean_absolute_difference_as_percent_of_the_mean_size": 9.9, "mean_absolute_difference_in_changes_between_members_as_percent_of_their_mean_size": 1.7}}}, {"quantity": "the adiabatic electron affinity, in eV", "methods_and_checks": ["Single points in PySCF, in a triple-zeta basis with diffuse functions (quadruple zeta for CCSD(T)), on ωB97X-D3(BJ) structures, with a shared spin–orbit shift and, unless the value is vertical, zero-point energy. A member may never have been made. Each ion has the lowest form that any start reached. Other isomers weren't searched for, and may lie lower. The check that follows covers only the members that are marked as within it. On 36 measured adiabatic electron affinities of transition metals' compounds (mostly oxides and carbonyls, with only two halides), ωB97M-V is off by a mean of 0.20 eV (9.8%), which passes the limit of 12% that was set beforehand, as do its trends."], "members": [{"member": "Ni(N2)", "note": "Ni(N2)⁻ has 1 stretched or broken Ni–N bond (4.74 Å). Without the long bond, its pieces are Ni (Hirshfeld charge -0.95) and N2 (Hirshfeld charge -0.05). So this value isn't comparable with an intact ion's. ωB97M-V is 0.59 eV from CCSD(T) for this value, so the main value is unsure. CCSD(T) is unsure, since its triples move it by 0.81 eV for this value. Its own record has more doubts.", "ωB97M-V": 0.86, "PBE0-D3(BJ)": 0.75, "B2GP-PLYP-D3(BJ)": -0.45}, {"member": "Ni(CO)(N2)", "note": "The double hybrid lies 1.81 eV outside the other functionals' range for this value. Either side may be wrong, as where one determinant describes a species badly. In the reference determinant of CCSD(T), Ni(CO)(N2)⁻ is a mixture of spins (⟨S²⟩ is 1.18, against 0.75 for a pure doublet), which makes CCSD(T) and B2GP-PLYP-D3(BJ) less sure.", "PBE0-D3(BJ)": 0.54, "r²SCAN-D4": 0.77, "B2GP-PLYP-D3(BJ)": -1.54, "CCSD(T)": 0.14}, {"member": "Ni(CO)2(N2)", "note": "The double hybrid lies 1.06 eV outside the other functionals' range for this value. Either side may be wrong, as where one determinant describes a species badly. In the reference determinant of B2GP-PLYP-D3(BJ), Ni(CO)2(N2)⁻ is a mixture of spins (⟨S²⟩ is 1.28, against 0.75 for a pure doublet), which makes B2GP-PLYP-D3(BJ) less sure.", "ωB97M-V": 0.58, "PBE0-D3(BJ)": 0.96, "r²SCAN-D4": 1.27, "B2GP-PLYP-D3(BJ)": -0.49, "CCSD(T)": 0.75}, {"member": "Ni(CO)3(N2)", "note": "Ni(CO)3(N2)⁻ has 1 stretched or broken Ni–N bond (4.11 Å). Without the long bond, its pieces are C3NiO3 (Hirshfeld charge -0.99) and N2 (Hirshfeld charge -0.01). So this value isn't comparable with an intact ion's. In the reference determinant of B2GP-PLYP-D3(BJ), Ni(CO)3(N2)⁻ is a mixture of spins (⟨S²⟩ is 0.99, against 0.75 for a pure doublet), which makes B2GP-PLYP-D3(BJ) less sure.", "ωB97M-V": 0.77, "PBE0-D3(BJ)": 1.0, "r²SCAN-D4": 1.07, "B2GP-PLYP-D3(BJ)": 0.25}]}, {"quantity": "the peak of the total cross section for ionisation by electrons, in Å²", "methods_and_checks": ["The binary-encounter-Bethe (BEB) model, on PySCF's Hartree–Fock orbitals with its threshold moved to DFT's ionisation energy, or on G₀W₀'s levels from ωB97X-D3(BJ). Both have core potentials beyond Ne. On 1 measured peak cross section of a transition metal's compound, BEB on Hartree–Fock's levels is off by 0.30 Å² (2.0%), but that is too few to judge."], "members": [{"member": "Ni(N2)", "BEB on Hartree–Fock's levels": 5.96, "BEB on G₀W₀'s levels": 8.96}, {"member": "Ni(CO)(N2)", "BEB on Hartree–Fock's levels": 8.8, "BEB on G₀W₀'s levels": 11.2}, {"member": "Ni(CO)2(N2)", "BEB on Hartree–Fock's levels": 11.0, "BEB on G₀W₀'s levels": 13.4}, {"member": "Ni(CO)3(N2)", "BEB on Hartree–Fock's levels": 13.4, "BEB on G₀W₀'s levels": 15.9}], "agreement": {"BEB on G₀W₀'s levels against BEB on Hartree–Fock's levels": {"on_each_member's_sign": {"agree": 4, "disagree": 0}, "on_each_pair's_order": {"agree": 6, "disagree": 0}, "mean_difference": 2.58, "mean_absolute_difference_as_percent_of_the_mean_size": 26.3, "mean_absolute_difference_in_changes_between_members_as_percent_of_their_mean_size": 7.7}}}, {"quantity": "the mean static electronic polarisability, in Å³", "methods_and_checks": ["ωB97M-V without its VV10 term, in PySCF, with all electrons in x2c-TZVPPall and diffuse functions. The polarisability is the electronic part alone, from the dipole in small static fields. The check that follows covers only the members that are marked as within it. On 16 measured polarisabilities (of hydrides, halides, three metallocenes and OsO4), ωB97M-V is off by a mean of 0.31 Å³ (3.6%), which passes the limit of 6% that was set beforehand, as do its trends."], "members": [{"member": "Ni(N2)", "ωB97M-V": 7.69}, {"member": "Ni(CO)(N2)", "ωB97M-V": 9.82}, {"member": "Ni(CO)2(N2)", "ωB97M-V": 11.2}, {"member": "Ni(CO)3(N2)", "ωB97M-V": 13.0}]}]}